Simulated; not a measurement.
{"formula": "SrAl3Si", "space_group": "I4mm", "property": "relaxed structure and formation energy", "method": {"name": "r²SCAN", "program": "dft", "known_error": "On alloys and other crystals with few anions or none in our tests, it missed measured formation enthalpies by 0.05 eV per atom and volumes by 1.5% on average. Its competing phases and elements may have used any of our builds. Put on one zero, their energies agreed within 0.13 meV per atom in nine of ten, but about one magnetic run in fifty ended in another state."}, "notes": ["A learned potential took the relaxation's first steps, and DFT finished it. No distortion of lower symmetry was looked for, except any that an order of spins or orbitals brings, so the crystal may be unstable against one.", "The hull is built from a list of measured and predicted phases of these elements, in the same method. Most of those were relaxed by a learned potential and then loosely by DFT, which in a few left the potential's cell as it was.", "The states at the Fermi level are averaged over about 0.1 eV.", "A label such as Al1 counts that element's sites, in the structure's order.", "The formation energy is relative to fcc Sr (ferromagnetic in r²SCAN, unlike the real metal; the moments lower that metal by about 8 meV per Sr atom), fcc Al and diamond Si.", "Our list of phases has no other structure of this formula, so none was compared."], "structure": {"cell": {"a": 4.461, "c": 10.66}, "sites": [["Sr", "2a", 0, 0, 0], ["Al", "2a", 0, 0, 0.3785], ["Al", "4b", 0, 0.5, 0.2452], ["Si", "2a", 0, 0, 0.6186]], "relaxed_in": "r²SCAN", "before_relaxation": {"source": "a calculated one from the Alexandria database", "space_group": "I4mm", "cell": {"a": 4.515, "c": 10.547}, "sites": [["Sr", "2a", 0, 0, 0], ["Al", "2a", 0, 0, 0.379], ["Al", "4b", 0, 0.5, 0.245], ["Si", "2a", 0, 0, 0.62]]}}, "values": {"formation_energy_eV_per_atom": -0.258, "energy_above_hull_meV_per_atom": 51, "cohesive_energy_eV_per_atom": 3.71, "band_gap_eV": 0.0, "states_at_fermi_level_per_eV_per_atom": 0.33, "unenhanced_sommerfeld_coefficient_mJ_per_K2_per_mol_of_atoms": 0.78, "density_g_per_cm3": 3.08, "volume_Å3_per_atom": 21.21, "magnetic_order": "none", "dimensions_of_bonding": 3, "is_polar": true, "nearest_neighbours_Å": {"Al–Si": 2.56, "Sr–Si": 3.4}, "neighbours": {"Sr": "4 Si at 3.40 Å and 12 Al (4 at 3.41, 4 at 3.44 and 4 at 3.51 Å) [1 more Si at 4.07 Å]", "Al1": "1 Si at 2.56 Å, 4 Al at 2.64 Å and 4 Sr at 3.41 Å", "Al2": "2 Si at 2.61 Å, 6 Al (2 at 2.64 and 4 at 3.15 Å) and 4 Sr (2 at 3.44 and 2 at 3.51 Å)", "Si": "5 Al (1 at 2.56 and 4 at 2.61 Å) and 4 Sr at 3.40 Å [1 more Sr at 4.07 Å]"}, "lowest_mixture_of_other_formulas": [{"formula": "SrAl4", "space_group": "I4/mmm", "share_of_atoms": 0.5, "formation_energy_eV_per_atom": -0.26, "structure_is_from": "the Materials Project"}, {"formula": "SrAl2Si2", "space_group": "P-3m1", "share_of_atoms": 0.5, "formation_energy_eV_per_atom": -0.357, "structure_is_from": "the Materials Project"}], "energy_above_that_mixture_meV_per_atom": 51}, "notes_on_the_results": {"notes": ["The relaxed crystal is itself among the listed phases, one from Alexandria.", "No moments survive from a start with parallel spins."]}, "run_times": {"relaxation_and_ground_state": ["The learned potential PET-MAD, first guess at the structure, which DFT may not use (5 atoms): 8 s on 4 vCPUs (Intel Xeon).", "r²SCAN single point, 4 runs (5 atoms): from 4 s (288 k-points, light settings) to 8 s (288 k-points, spin-polarised, light settings) on 4 vCPUs (Intel Xeon 6975P-C), summing to 25 s.", "r²SCAN relaxation (5 atoms, 400 k-points, 6 steps): 6 s on 4 vCPUs (AMD EPYC 9R45).", "r²SCAN single point with band energies (5 atoms, 400 k-points, bands at 199 k-points): 14 s on 4 vCPUs (Intel Xeon 6975P-C).", "Together these used 3.5 vCPU-minutes."]}}